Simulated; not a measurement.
{"formula": "CsAgTiO3", "space_group": "C2/c", "property": "refractive index and optical absorption", "method": {"name": "r²SCAN by independent particles, moved to HSE06's gap, without excitons, local fields, phonons or spin–orbit coupling", "program": "dft", "known_error": "In our tests on 54 crystals with direct gaps over 1.2 eV, it missed the refractive index measured below the gap by 3% on average, while Abbe numbers were about a quarter too high, and absorption near the edge was often only half the measured."}, "notes": ["The onsets share the error of HSE06's gap. In our tests on 25 oxides of early transition metals to which it gave 2 to 4 eV, HSE06 missed the measured gap, mostly an edge of absorption, by 0.4 eV on average, and was usually too wide.", "The remaining notes are on the crystal's structure and ground state.", "r²SCAN puts Cu's and Ag's filled d levels too high, so such a compound's gap is typically 0.8 to 1.5 eV too narrow, and can close."], "structure": {"cell": {"a": 6.471, "b": 12.685, "c": 5.616, "beta": 100.86}, "sites": [["Cs", "4e", 0, 0.2547, 0.25], ["Ag", "4e", 0, 0.5322, 0.25], ["Ti", "4e", 0, 0.9527, 0.25], ["O", "4e", 0, 0.817, 0.25], ["O", "8f", 0.1901, 0.0182, 0.0694]], "relaxed_in": "r²SCAN", "starting_structure": "a calculated one, made by putting other elements into a structure from the Materials Project or the Crystallography Open Database and relaxing it with the learned potential PET-OMat"}, "values": {"refractive_index_at_long_wavelengths": 1.94, "electronic_permittivity": 3.76, "refractive_index_at_589_nm": 1.99, "refractive_index_at_589_nm_by_polarisation": {"at 4° from a": 1.97, "along b": 1.99, "nearly perpendicular to the ab plane": 2.0}, "birefringence_at_long_wavelengths": 0.026, "birefringence_at_589_nm": 0.023, "abbe_number": 26, "onset_of_direct_absorption_at_1_per_μm_eV": 4.48, "onset_above_band_gap_eV": 1.21, "onset_of_direct_absorption_at_10_per_μm_eV": 5.05, "direct_absorption_at_589_nm_per_μm": 0, "efficiency_of_an_ideal_solar_cell_0.5_μm_thick_by_direct_absorption_percent": 0.1}, "ground_state": {"method": "r²SCAN", "program": "dft", "energy_above_hull_meV_per_atom": 44, "magnetic_order": "none"}, "notes_on_the_results": {"notes": ["Every transition is moved up by 1.04 eV, which makes the least direct gap 3.27 eV, as in HSE06. That is also its band gap.", "The transition across r²SCAN's least direct gap, at Γ, is forbidden or nearly so: its Kane energy 2|p|²/m is under 0.01 eV. The first transition at that point whose mean Kane energy is 1 eV or more lies 1.71 eV higher.", "Direct absorption that is under 1 per μm, but can still matter in a thick piece, begins at the least direct gap of 3.27 eV.", "Some polarisation reaches 1 per μm at 4.34 eV, and at 4.58 eV all of them do, a spread of 0.24 eV. The first polarisation lies nearly perpendicular to the bc plane and the last along b, 90° apart.", "Up to 10 eV, the mean ε₂, smoothed by 0.1 eV, has peaks of 3.3 at 5.6 eV and 5.3 at 7.2 eV."]}, "run_times": {"this_property": ["HSE06 single point with band energies (12 atoms, 45 k-points, bands at 2 k-points): 15 s on 16 vCPUs (AMD EPYC).", "r²SCAN single point with independent-particle optics (12 atoms, 80 k-points, 113 bands, k·p interpolation between the k-points): 93 s on 4 vCPUs (Intel Xeon).", "r²SCAN single point with independent-particle optics (12 atoms, 80 k-points, 1 k-point for the optics, 30 empty bands): 29 s on 4 vCPUs (Intel Xeon).", "Together these used 12 vCPU-minutes."]}}